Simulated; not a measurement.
{"property": "hyperfine couplings of a paramagnetic defect, as ESR and ENDOR would see them", "host": "tetragonal SrTiO₃", "formula": "SrTiO3", "defect": "Co on a site of Ti", "symbol": "Co_Ti", "charge": 0, "spin_S": "1/2", "method": "Every coupling is calculated by DFT, and not measured, in the plane-wave PAW program VASP 6.6.1 (a patched build), with the tensors as in Szász, Hornos, Marsman and Gali (Phys. Rev. B 88, 075202). Each is under its method's name: the screened hybrid HSE06; DD-PBE0, an unscreened hybrid with a share of 1/ε∞ = 0.177 of exact exchange (with ε∞ from r²SCAN in our DFT code); the meta-GGA r²SCAN; or the GGA PBEsol. With less exact exchange a trapped carrier tends to spread further. The cell has 130 sites, on r²SCAN's lattice from our DFT code, with the Γ point alone, a cutoff of 400 eV and the PAW files Co_pv, O, Sr_sv_GW and Ti_sv. The starting structure and the spin came from an earlier search over sites, shapes and spins, in r²SCAN and HSE06 in our DFT code. HSE06 relaxed it at that spin, aiming at forces under 0.05 eV/Å. Each method was then made self-consistent at that one structure and spin, from HSE06's orbitals. The contact term includes VASP's perturbative term for the core's polarisation at Co, O and Ti, which VASP finds with a GGA's potential in every method. It leaves out the frozen core's polarisation at Sr. The calculation is scalar-relativistic, with no spin–orbit coupling, and so has no g shift and no orbital term. It has no vibrations either. Nuclear spins, moments and abundances are from EasySpin's table, after Stone (IAEA INDC(NDS)-0658 and 0650).", "lab_check": "For transition-metal guests' own nuclei, the method missed its check against 28 measured couplings: HSE06's median error in a coupling's size was 39%, with 8 within 30%. DD-PBE0's was 39%, r²SCAN's 51% and PBEsol's 48%. Even the 16 d³ and d⁵ ions of V to Fe, which have little orbital moment, were all too small in size in HSE06, by 30 to 57%. The 5 d⁷ and d⁸ ions of Co, Ni and Cu, whose orbital term is left out, were all too large, by 15 to 216%. For nuclei other than transition-metal guests' own, the method passed its check against 73 measured couplings of 45 centres: HSE06's median error in a coupling's size was 7%, with 65 within 30%. DD-PBE0's was 7%, r²SCAN's 10% and PBEsol's 19%. HSE06's median error in 16 measured quadrupole couplings' sizes was 8%, and 58 of 71 centres had the point group of their source's model. Signs weren't checked, and many of the measured values were read from abstracts or from others' tables. Another 8 measured centres have no finished calculation.", "known_error": "In tests in HSE06 on a few centres, the largest coupling of the atom with the most spin changed by up to 7% in a cell twice as large (5 centres, in SiC, AlN, Si₃N₄ and HfO₂), by up to 3% with a higher cutoff and finer grids (9 centres), and by under 1% when relaxed further (10). In the first two of those tests, weaker couplings changed by up to 11% and 6%. All of those were at the Γ point. For five more centres in smaller cells of InGaZnO₄, In₂O₃ and ZnO, three of them at a mean-value point, the higher cutoff and finer grids changed none by over 4%. In narrower gaps the spin reaches further, and the errors are larger: for Se⁺ in Si, in PBEsol, 512 sites on a mesh changed the nearest Si's coupling by about 20%, and a weaker one by over a factor of two. Each PAW file was tested on a few small radicals or free ions, against all-electron X2C in PySCF in the same functional, with the coupling's operator by our own code. Each isotope below has VASP's error in a for the worst test with s-like spin, and for the worst with pure p or d spin, whose a comes from polarisation alone, where there was such a test. Those errors are percentages of the all-electron HSE06 value, and a positive one lies on the side away from zero. With p or d spin, much of r²SCAN's and PBEsol's difference from HSE06 in a is this error in the core's treatment, so b and the atoms' spins compare the functionals more fairly. The field gradients weren't tested in that way. Quadrupole couplings of B, Zn, Ga, Ge and In may be somewhat off. Searching 47 defects again, with three times the random moves, found a state that was over 0.1 eV lower at 5 of their 154 stable charges (3%), all in oxides.", "definitions": "Couplings are for H = S·A·I, with the state's whole spin S, and include the sign of the isotope's magnetic moment. The isotropic part a is the contact term. The axial part b is half of the dipolar principal value of largest size, so an axial tensor has a + 2b along its axis and a − b across it. At g = 2, 28.0 MHz splits a line by 1 mT. Vzz is the electric field gradient's principal value of largest size, and η is |Vxx − Vyy|/|Vzz|. In the methods other than HSE06, b and Vzz are from the principal values whose axes lie nearest to HSE06's. An atom's spin is the net spin, in electrons, of all the space that is nearer to it than to any other atom, so a vacancy's is shared among its neighbours. The parts by angular momentum are those within its PAW sphere, which misses much of a diffuse orbital and can take in some of a neighbour's. Places are in Å from the defect's middle. They and the axes are in the Cartesian frame of the primitive cell below. A small v is a vacancy.", "notes": ["Another state, with S = 3/2, was relaxed too, and in HSE06 lies 0.20 eV above this one.", "Spin lies in the d shell of Co. Except in high-spin d⁵ and octahedral d³, the missing orbital term can change its couplings by up to a factor of three, or even their sign.", "A list of an atom's neighbours stops at twelve, so more can lie within its range of lengths.", "In the search for starts, HSE06's perfect cell of this host gained energy by distorting, so some of the distortion here may be the host's own."], "structure_in_HSE06": {"in_words": "One Co lies on a 6-fold site of Ti, with 6 O at 1.82 to 1.95 Å.", "atoms_as_element_x_y_z_spin": ["Co 0.00 0.00 0.00 1.02", "O 0.03 -0.02 1.82 0.04", "O -1.31 -1.27 -0.09 0.03", "O -1.31 1.40 0.00 -0.05", "O 1.40 1.33 -0.01 0.01", "O 0.04 0.06 -1.94 0.00", "O 1.36 -1.39 -0.05 -0.03", "Sr -0.03 -2.72 -1.89 0.00", "Sr 2.71 0.00 -1.91 0.00", "Sr -0.03 2.73 -1.90 0.00", "Sr 2.69 0.00 1.95 0.00", "Sr -2.74 0.00 -1.89 0.00", "Sr -0.03 2.70 1.94 0.00", "Sr -0.03 -2.70 1.94 0.00", "Sr -2.71 -0.01 1.93 0.00"]}, "spin_on_all_atoms_by_element": {"HSE06": {"Co": 1.01, "O": -0.01, "Sr": 0.01, "Ti": -0.01}, "DD-PBE0": {"Co": 0.92, "O": 0.09, "Sr": 0.01, "Ti": -0.01}, "r²SCAN": {"Co": 0.83, "O": 0.18, "Sr": 0.01, "Ti": -0.02}, "PBEsol": {"Co": 0.73, "O": 0.28, "Sr": 0.01, "Ti": -0.02}}, "isotopes": {"⁵⁹Co": {"I": "7/2", "γ/2π_MHz/T": 10.077, "Q_barn": 0.42, "natural_abundance_percent": 100.0, "tests_on_radicals": {"with pure d spin": {"all_electron_a_in_HSE06_MHz": -307, "VASP's_error_percent": {"HSE06": 6, "r²SCAN": 34, "PBEsol": 7}}}}, "¹⁷O": {"I": "5/2", "γ/2π_MHz/T": -5.774, "Q_barn": -0.0256, "natural_abundance_percent": 0.038, "tests_on_radicals": {"with s-like spin": {"all_electron_a_in_HSE06_MHz": -275, "VASP's_error_percent": {"HSE06": 3, "r²SCAN": 15, "PBEsol": 6}}, "with pure p spin": {"all_electron_a_in_HSE06_MHz": -58.8, "VASP's_error_percent": {"HSE06": 5, "r²SCAN": 69, "PBEsol": 19}}, "VASP's_error_in_b_in_HSE06_percent": 2}}, "⁸⁷Sr": {"I": "9/2", "γ/2π_MHz/T": -1.851, "Q_barn": 0.305, "natural_abundance_percent": 7.0, "tests_on_radicals": {"with s-like spin": {"all_electron_a_in_HSE06_MHz": -405, "VASP's_error_percent": {"HSE06": -2, "r²SCAN": 24, "PBEsol": -1}}, "VASP's_error_in_b_in_HSE06_percent": 8}}, "⁴⁷Ti": {"I": "5/2", "γ/2π_MHz/T": -2.404, "Q_barn": 0.302, "natural_abundance_percent": 7.44, "tests_on_radicals": {"with pure d spin": {"all_electron_a_in_HSE06_MHz": 54.8, "VASP's_error_percent": {"HSE06": 21, "r²SCAN": -7}}, "with s-like spin": {"all_electron_a_in_HSE06_MHz": -40.1, "VASP's_error_percent": {"HSE06": -18, "r²SCAN": 28, "PBEsol": -20}}, "VASP's_error_in_b_in_HSE06_percent": 6}}}, "about_the_shells": "No symmetry was imposed on the runs. The approximate point group has those of the crystal's operations that keep the nearby atoms within 0.07 Å (0.2 Å in a flexible network, if its bonds match), and the main spins and their couplings within 15%, in HSE06 or on a mesh if one was run. Spins and tensors are averaged over it, since the supercell and its k-point often have less symmetry than the defect. Where they split like nuclei by more than that, the group found is too low. A shell is the nuclei of one element that lie about as far from the defect's middle and whose principal values match within about 5% of the largest, by symmetry or by chance. Its values are their mean, and its place, neighbours and axis are those of one of them. Only the defect's own atoms, those with the most spin and the most strongly coupled are given, and none that lies nearly as close to the defect's image in the next cell. The values are for one frozen structure, whose spin can be gathered on fewer atoms than ESR finds. A real centre that hops or tunnels between like distortions shows their average, and one on another of the host's sites may differ.", "approximate_point_group": "C1", "shells": [{"nucleus": "⁵⁹Co", "count": 1, "role": "the defect's own and the one with the most spin in HSE06", "place_Å": "0.00 0.00 0.00", "neighbours": "6 O at 1.82 to 1.95 Å", "spin_on_each_atom": {"HSE06": 1.015, "DD-PBE0": 0.92, "r²SCAN": 0.833, "PBEsol": 0.73}, "spin_in_its_sphere_in_HSE06": {"s": 0.005, "p": 0.011, "d": 0.992}, "isotropic_a_MHz": {"HSE06": -113, "DD-PBE0": -116, "r²SCAN": -104, "PBEsol": -107}, "core's_part_of_a_in_HSE06_MHz": -265, "axial_b_MHz": {"HSE06": -181, "DD-PBE0": -171, "r²SCAN": -152, "PBEsol": -146}, "principal_values_in_HSE06_MHz": [-475, 88.4, 47.9], "axis_of_b_in_HSE06": "-0.62 0.78 -0.06", "quadrupole_coupling_eQVzz/h_MHz": {"HSE06": -163, "DD-PBE0": -154, "r²SCAN": -144, "PBEsol": -127}, "η_in_HSE06": 0.06}, {"nucleus": "¹⁷O", "count": 1, "place_Å": "0.03 -0.02 1.82", "from_the_nearest_atom_with_the_most_spin_Å": 1.82, "neighbours": "1 Co at 1.82 Å, 1 Ti at 2.16 Å and 4 Sr at 2.67 to 2.74 Å", "spin_on_each_atom": {"HSE06": 0.037, "DD-PBE0": 0.067, "r²SCAN": 0.096, "PBEsol": 0.116}, "spin_in_its_sphere_in_HSE06": {"s": 0.001, "p": 0.027}, "isotropic_a_MHz": {"HSE06": -7.03, "DD-PBE0": -6.78, "r²SCAN": -11.6, "PBEsol": -5.47}, "core's_part_of_a_in_HSE06_MHz": 4.89, "axial_b_MHz": {"HSE06": -16.8, "DD-PBE0": -17.7, "r²SCAN": -17.6, "PBEsol": -19.7}, "principal_values_in_HSE06_MHz": [-40.6, 19.4, 0.2], "axis_of_b_in_HSE06": "0.81 0.58 -0.11", "quadrupole_coupling_eQVzz/h_MHz": {"HSE06": -8.06, "DD-PBE0": -7.61, "r²SCAN": -7.2, "PBEsol": -6.56}, "η_in_HSE06": 0.34}, {"nucleus": "¹⁷O", "count": 1, "place_Å": "-1.31 -1.27 -0.09", "from_the_nearest_atom_with_the_most_spin_Å": 1.83, "neighbours": "1 Co at 1.83 Å, 1 Ti at 2.13 Å and 4 Sr at 2.63 to 2.79 Å", "spin_on_each_atom": {"HSE06": 0.027, "DD-PBE0": 0.053, "r²SCAN": 0.082, "PBEsol": 0.099}, "spin_in_its_sphere_in_HSE06": {"s": 0.001, "p": 0.019}, "isotropic_a_MHz": {"HSE06": -5.97, "DD-PBE0": -5.76, "r²SCAN": -9.86, "PBEsol": -4.38}, "core's_part_of_a_in_HSE06_MHz": 3.5, "axial_b_MHz": {"HSE06": -14.9, "DD-PBE0": -15.5, "r²SCAN": -15.5, "PBEsol": -17.4}, "principal_values_in_HSE06_MHz": [-35.8, 18.2, -0.28], "axis_of_b_in_HSE06": "-0.22 -0.05 0.97", "quadrupole_coupling_eQVzz/h_MHz": {"HSE06": -8.02, "DD-PBE0": -7.62, "r²SCAN": -7.23, "PBEsol": -6.63}, "η_in_HSE06": 0.3}, {"nucleus": "¹⁷O", "count": 1, "place_Å": "-1.31 1.40 0.00", "from_the_nearest_atom_with_the_most_spin_Å": 1.91, "neighbours": "1 Co at 1.91 Å, 1 Ti at 1.98 Å and 4 Sr at 2.66 to 2.77 Å", "spin_on_each_atom": {"HSE06": -0.048, "DD-PBE0": -0.037, "r²SCAN": -0.038, "PBEsol": -0.02}, "spin_in_its_sphere_in_HSE06": {"s": -0.001, "p": -0.042}, "isotropic_a_MHz": {"HSE06": 1.75, "DD-PBE0": 0.29, "r²SCAN": 1.98, "PBEsol": -1.22}, "core's_part_of_a_in_HSE06_MHz": -6.72, "axial_b_MHz": {"HSE06": 6.63, "DD-PBE0": 5.06, "r²SCAN": 4.97, "PBEsol": 2.28}, "principal_values_in_HSE06_MHz": [15.0, -5.22, -4.56], "axis_of_b_in_HSE06": "-0.59 0.81 -0.06", "quadrupole_coupling_eQVzz/h_MHz": {"HSE06": -6.47, "DD-PBE0": -6.34, "r²SCAN": -6.11, "PBEsol": -5.93}, "η_in_HSE06": 0.01}, {"nucleus": "¹⁷O", "count": 1, "place_Å": "1.40 1.33 -0.01", "from_the_nearest_atom_with_the_most_spin_Å": 1.94, "neighbours": "1 Ti at 1.93 Å, 1 Co at 1.94 Å and 4 Sr at 2.66 to 2.78 Å", "spin_on_each_atom": {"HSE06": 0.005, "DD-PBE0": 0.011, "r²SCAN": 0.021, "PBEsol": 0.023}, "spin_in_its_sphere_in_HSE06": {"p": 0.002}, "isotropic_a_MHz": {"HSE06": -3.35, "DD-PBE0": -2.64, "r²SCAN": -3.3, "PBEsol": -2.0}, "core's_part_of_a_in_HSE06_MHz": 0.49, "axial_b_MHz": {"HSE06": -4.88, "DD-PBE0": -4.83, "r²SCAN": -4.71, "PBEsol": -4.97}, "principal_values_in_HSE06_MHz": [-13.1, 4.32, -1.26], "axis_of_b_in_HSE06": "0.07 0.24 0.97", "quadrupole_coupling_eQVzz/h_MHz": {"HSE06": -5.13, "DD-PBE0": -4.98, "r²SCAN": -4.86, "PBEsol": -4.5}, "η_in_HSE06": 0.14}, {"nucleus": "¹⁷O", "count": 1, "place_Å": "0.04 0.06 -1.94", "from_the_nearest_atom_with_the_most_spin_Å": 1.94, "neighbours": "1 Ti at 1.92 Å, 1 Co at 1.94 Å and 4 Sr at 2.67 to 2.78 Å", "spin_on_each_atom": {"HSE06": 0.005, "DD-PBE0": 0.01, "r²SCAN": 0.019, "PBEsol": 0.019}, "spin_in_its_sphere_in_HSE06": {"p": 0.002}, "isotropic_a_MHz": {"HSE06": -3.03, "DD-PBE0": -2.19, "r²SCAN": -2.67, "PBEsol": -1.33}, "core's_part_of_a_in_HSE06_MHz": 0.45, "axial_b_MHz": {"HSE06": -4.57, "DD-PBE0": -4.54, "r²SCAN": -4.32, "PBEsol": -4.42}, "principal_values_in_HSE06_MHz": [-12.2, 4.15, -1.07], "axis_of_b_in_HSE06": "0.81 0.55 0.20", "quadrupole_coupling_eQVzz/h_MHz": {"HSE06": -4.93, "DD-PBE0": -4.79, "r²SCAN": -4.68, "PBEsol": -4.34}, "η_in_HSE06": 0.13}, {"nucleus": "⁸⁷Sr", "count": 1, "place_Å": "-2.71 -0.01 1.93", "from_the_nearest_atom_with_the_most_spin_Å": 3.33, "neighbours": "12 O at 2.68 to 2.83 Å", "spin_on_each_atom": {"HSE06": 0.001, "DD-PBE0": 0.002, "r²SCAN": 0.002, "PBEsol": 0.002}, "spin_in_its_sphere_in_HSE06": {"s": 0.001}, "isotropic_a_MHz": {"HSE06": -1.71, "DD-PBE0": -1.9, "r²SCAN": -1.76, "PBEsol": -1.59}, "axial_b_MHz": {"HSE06": -0.34, "DD-PBE0": -0.41, "r²SCAN": -0.38, "PBEsol": -0.5}, "principal_values_in_HSE06_MHz": [-2.4, -1.41, -1.33], "axis_of_b_in_HSE06": "0.87 -0.22 -0.45", "quadrupole_coupling_eQVzz/h_MHz": {"HSE06": -4.23, "DD-PBE0": -4.29, "r²SCAN": -4.47, "PBEsol": -4.19}, "η_in_HSE06": 0.62}, {"nucleus": "⁴⁷Ti", "count": 1, "place_Å": "-2.77 2.72 0.04", "from_the_nearest_atom_with_the_most_spin_Å": 3.89, "neighbours": "6 O at 1.89 to 2.04 Å", "spin_on_each_atom": {"HSE06": -0.002, "DD-PBE0": -0.002, "r²SCAN": -0.002, "PBEsol": -0.003}, "spin_in_its_sphere_in_HSE06": {"p": -0.002}, "isotropic_a_MHz": {"HSE06": 1.54, "DD-PBE0": 1.21, "r²SCAN": 1.29, "PBEsol": 0.4}, "core's_part_of_a_in_HSE06_MHz": -0.02, "axial_b_MHz": {"HSE06": 0.37, "DD-PBE0": 0.29, "r²SCAN": 0.31, "PBEsol": 0.16}, "principal_values_in_HSE06_MHz": [2.27, 1.18, 1.16], "axis_of_b_in_HSE06": "0.74 -0.68 -0.02", "quadrupole_coupling_eQVzz/h_MHz": {"HSE06": 6.1, "DD-PBE0": 6.36, "r²SCAN": 6.02, "PBEsol": 7.53}, "η_in_HSE06": 0.87}], "agreement_between_methods": {"about": "Each is against HSE06. The overlap is 1 − Σ|s − s′|/Σ(|s| + |s′|) over all atoms, and is 1 where their spins are the same. The counts and the mean are over the shells above that have a principal value of 5 MHz or more in HSE06, and the mean is of the changes' sizes, in the principal value whose axis lies nearest to that of HSE06's largest.", "DD-PBE0": {"overlap_of_the_atoms'_spins": 0.92, "shells_with_the_same_sign_of_a": "6 of 6", "same_strongest_shell": true, "mean_change_in_the_largest_principal_value_percent": 9}, "r²SCAN": {"overlap_of_the_atoms'_spins": 0.84, "shells_with_the_same_sign_of_a": "6 of 6", "same_strongest_shell": true, "mean_change_in_the_largest_principal_value_percent": 12}, "PBEsol": {"overlap_of_the_atoms'_spins": 0.75, "shells_with_the_same_sign_of_a": "5 of 6", "same_strongest_shell": true, "mean_change_in_the_largest_principal_value_percent": 23}}, "host_crystal": {"space_group": "I4/mcm", "primitive_cell_Å": ["-5.5178 0.0000 0.0000", "0.0000 -5.5178 0.0000", "2.7589 2.7589 3.9129"], "supercell_matrix": [[-2, 1, 0], [-1, -1, 1], [2, 1, 3]], "nearest_image_Å": 12.3}, "run_times": ["a rough start in PBEsol or PBEsol+U, an HSE06 relaxation, and the couplings in HSE06 and then in the three other methods, in VASP (130 atoms): 8,998 s on 16 vCPUs (Intel Xeon).", "a rough start in PBEsol or PBEsol+U and an HSE06 relaxation of the other state, in VASP (130 atoms): 8,314 s on 16 vCPUs (AMD EPYC)."]}